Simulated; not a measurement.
{"formula": "InGeO3", "space_group": "P-31m", "property": "Seebeck coefficient against doping and temperature", "of": {"carriers": "electrons"}, "method": {"name": "Boltzmann equation at a constant relaxation time, on r²SCAN's bands with spin–orbit coupling", "program": "The DFT code and BoltzTraP2 26.3.1", "known_error": "In our only tests with gaps over 1 eV in r²SCAN, on three oxides and TiCoSb, whose gaps reach 2.2 eV, it fell short of all 14 measured coefficients, typically by a third."}, "notes": ["BoltzTraP2 interpolated the bands from 175 k-points that symmetry leaves distinct, and misses further points near the edges by about 1 meV.", "Each mass is that of one parabolic band with as many electrons and the same conductivity or Seebeck coefficient.", "The values without an axis are for grains of all orientations side by side.", "While one sign of carrier conducts, the coefficient depends on how the relaxation time changes with energy, and not on its length. The second set of values has scattering in proportion to the density of states, which in doped crystals missed measurements by more, nearly always falling short, and sometimes had the wrong sign.", "The highest power factor is sought among the dopings of 10¹⁷ to 10²¹ per cm³ that give the coefficient the carriers' own sign, and leave the Fermi level within 0.5 eV of the gap.", "Doping only moves the Fermi level in the static crystal's bands, which is crude at 10²¹ per cm³. Phonon drag and polarons are left out, and whether the crystal can be so doped or so heated isn't calculated.", "The remaining notes are on the crystal's structure and ground state.", "The gap of an oxide of Zn, Cd, In or tetravalent Sn in r²SCAN is often half the real one."], "caution": "Some of these results are doubtful; see the notes after them.", "values": {"net_doping_per_cm3": [1e+18, 1e+19, 1e+20, 1e+21], "seebeck_coefficient_microvolt_per_K": {"300 K": [-322, -142, -38, null], "600 K": [-412, -221, -75, null], "900 K": [-466, -272, -107, null]}, "seebeck_coefficient_with_scattering_by_density_of_states_microvolt_per_K": {"300 K": [-274, -105, -20, null], "600 K": [-362, -174, -42, null], "900 K": [-413, -221, -65, null]}, "seebeck_coefficient_by_axis_microvolt_per_K": {"a": {"300 K": [-323, -143, -39, null], "600 K": [-413, -222, -76, null], "900 K": [-468, -274, -109, null]}, "c": {"300 K": [-321, -142, -37, null], "600 K": [-410, -219, -73, null], "900 K": [-464, -270, -104, null]}}, "conductivity_over_relaxation_time_1e18_per_ohm_m_s": {"300 K": [0.11, 1.1, 9.3, null], "600 K": [0.1, 1.0, 9.1, null], "900 K": [0.098, 0.97, 8.9, null]}, "conductivity_over_relaxation_time_by_axis_1e18_per_ohm_m_s": {"a": {"300 K": [0.09, 0.89, 8.0, null], "600 K": [0.087, 0.86, 7.9, null], "900 K": [0.084, 0.83, 7.8, null]}, "c": {"300 K": [0.14, 1.4, 12, null], "600 K": [0.13, 1.3, 12, null], "900 K": [0.13, 1.3, 11, null]}}, "fermi_level_above_the_conduction_band_bottom_eV": {"300 K": [-0.03, 0.05, 0.28, null], "600 K": [-0.12, 0.02, 0.27, null], "900 K": [-0.23, -0.04, 0.25, null]}, "conductivity_mass_in_electron_masses": {"300 K": [0.26, 0.27, 0.3, null], "600 K": [0.27, 0.28, 0.31, null], "900 K": [0.29, 0.29, 0.32, null]}, "seebeck_mass_in_electron_masses": {"300 K": [0.26, 0.26, 0.28, null], "600 K": [0.27, 0.27, 0.28, null], "900 K": [0.27, 0.27, 0.28, null]}, "highest_power_factor_over_relaxation_time_1e10_W_per_m_K2_s": {"300 K": 2.1, "600 K": 5.9, "900 K": 11}, "doping_at_that_power_factor_per_cm3": {"300 K": 1e+19, "600 K": 3e+19, "900 K": 6e+19}, "seebeck_coefficient_at_that_power_factor_microvolt_per_K": {"300 K": -130, "600 K": -135, "900 K": -134}, "gap_of_these_bands_eV": 1.92}, "structure": {"cell": {"a": 5.316, "c": 5.959}, "sites": [["In", "2c", "1/3", "2/3", 0], ["Ge", "2e", 0, 0, 0.2967], ["O", "6k", 0.317, 0, 0.1973]], "relaxed_in": "r²SCAN", "starting_structure": "a calculated one from the Alexandria database"}, "ground_state": {"method": "r²SCAN", "program": "dft", "energy_above_hull_meV_per_atom": 82, "magnetic_order": "none"}, "notes_on_the_results": {"notes": ["The bands have a gap of 1.92 eV, against a gap of 1.92 eV without spin–orbit coupling.", "Within 0.3 eV of their bottom, the conduction bands have minima at A (one valley). Valleys with a barrier of under 15 meV between them count as one.", "A null Seebeck coefficient at one doping is where the Fermi level would lie over 0.5 eV beyond the gap, which wasn't calculated."]}, "run_times": {"this_property": ["r²SCAN+SOC single point with band energies, 3 runs (10 atoms, 81 k-points): from 8 s (bands at 34 k-points) to 19 s (bands at 137 k-points) on 16 vCPUs (AMD EPYC), summing to 37 s.", "BoltzTraP2, band interpolation and Boltzmann transport (10 atoms, 3 bands, 175 irreducible k-points): 4 s on 4 vCPUs (AMD EPYC).", "BoltzTraP2, band interpolation and search for valleys (10 atoms, 3 bands, 175 irreducible k-points): 3 s on 4 vCPUs (AMD EPYC).", "Together these used 10 vCPU-minutes."]}}